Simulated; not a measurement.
{"series": "Core levels after adsorption of substituted benzenes on bare Ru(0001)", "what_changes": "the substituent", "about": "These values are gathered from the members' own records, and the series may have further members that aren't given here. A pair of members is compared in the methods that have both. The methods disagree on it if two put it in opposite orders, each by more than any stated margin, and it's otherwise too close to tell if one is within that margin. Signs are counted likewise. A percentage is null where the mean size is within the margin. Agreement between methods doesn't show that they're right.", "quantities": [{"quantity": "C 1s binding energy from the Fermi level, in eV", "methods_and_checks": ["Plane-wave PAW DFT in VASP 6.6.1, as the difference of total energies with and without a core hole, corrected on a surface for the hole's periodic images. Each functional takes the same structure, which r²SCAN+rVV10 in our DFT code relaxed, mostly from a learned potential's proposal. Each element's binding energies are tied to one measured line, so the functionals' agreement on their size shows little, and it's their changes between members that test them. The runs have a frozen core, and on our test molecules r²SCAN's 2p shifts of Al, Si, P and S were on average 6 to 7% larger than all-electron PySCF's, by up to 0.6 eV, and some metals' were off by as large a share or more. A small shift whose initial- and final-state parts nearly cancel can be off by a larger one. A member with unlike atoms of an element gives the sort that its note names. Unless the quantity names an element, that atom can be of another element from one member to the next, as the one that binds comes first. Outside metals each face has its own zero, its vacuum level, so a change of binding energy between faces includes that of their potentials, and spectra wouldn't show it as it stands. Members can differ in their site and coverage, and their own records have the known errors."], "members": [{"member": "C6H6", "note": "1s of C in C6H6, bonded to H and 2 C, and to Ru of the surface; its sort is unchecked against measurements", "r²SCAN": 284.24, "RPBE": 284.23, "PBEsol": 284.31}, {"member": "aniline", "note": "1s of C in aniline, bonded to H and 2 C, and to Ru of the surface; its sort is unchecked against measurements", "r²SCAN": 284.55, "RPBE": 284.55, "PBEsol": 284.63}, {"member": "PhSH", "note": "1s of C in PhSH, bonded to H and 2 C, and to Ru of the surface; the mean of 2 at 284.29 and 1 at 284.70 in r²SCAN; its sort is unchecked against measurements", "r²SCAN": 284.42, "RPBE": 284.42, "PBEsol": 284.51}, {"member": "benzaldehyde", "note": "1s of C in benzaldehyde, bonded to H, O and C, and to Ru of the surface; its sort is unchecked against measurements", "r²SCAN": 285.04, "RPBE": 285.05, "PBEsol": 285.15}], "agreement": {"margin": 0.1, "all methods": {"on_each_member's_sign": {"agree": 4, "disagree": 0}, "on_each_pair's_order": {"agree": 6, "disagree": 0}}, "RPBE against r²SCAN": {"on_each_member's_sign": {"agree": 4, "disagree": 0}, "on_each_pair's_order": {"agree": 6, "disagree": 0}, "mean_difference": 0.0, "mean_absolute_difference_as_percent_of_the_mean_size": 0.0, "mean_absolute_difference_in_changes_between_members_as_percent_of_their_mean_size": 2.4}, "PBEsol against r²SCAN": {"on_each_member's_sign": {"agree": 4, "disagree": 0}, "on_each_pair's_order": {"agree": 6, "disagree": 0}, "mean_difference": 0.0875, "mean_absolute_difference_as_percent_of_the_mean_size": 0.0, "mean_absolute_difference_in_changes_between_members_as_percent_of_their_mean_size": 5.1}}}, {"quantity": "shift of the named atom's line from the free molecule's, in eV", "methods_and_checks": ["Plane-wave PAW DFT in VASP 6.6.1, as the difference of total energies with and without a core hole, corrected on a surface for the hole's periodic images. Each functional takes the same structure, which r²SCAN+rVV10 in our DFT code relaxed, mostly from a learned potential's proposal. Each element's binding energies are tied to one measured line, so the functionals' agreement on their size shows little, and it's their changes between members that test them. The runs have a frozen core, and on our test molecules r²SCAN's 2p shifts of Al, Si, P and S were on average 6 to 7% larger than all-electron PySCF's, by up to 0.6 eV, and some metals' were off by as large a share or more. A small shift whose initial- and final-state parts nearly cancel can be off by a larger one. A member with unlike atoms of an element gives the sort that its note names. Unless the quantity names an element, that atom can be of another element from one member to the next, as the one that binds comes first. Outside metals each face has its own zero, its vacuum level, so a change of binding energy between faces includes that of their potentials, and spectra wouldn't show it as it stands. Members can differ in their site and coverage, and their own records have the known errors."], "members": [{"member": "C6H6", "note": "1s of C in C6H6, bonded to H and 2 C, and to Ru of the surface; counted from free C6H6's C bonded to H and 2 C; its sort is unchecked against measurements", "r²SCAN": -1.03, "RPBE": -1.13, "PBEsol": -0.92}, {"member": "aniline", "note": "1s of N in aniline, bonded to 2 H and C, and to Ru of the surface; counted from free aniline's N bonded to 2 H and C; its sort is unchecked against measurements", "r²SCAN": 0.32, "RPBE": 0.17, "PBEsol": 0.39}, {"member": "PhSH", "note": "2p3/2 of S in PhSH, bonded to H and C, and to 2 Ru of the surface; counted from free PhSH's S bonded to H and C; its sort is unchecked against measurements", "r²SCAN": -0.19, "RPBE": -0.36, "PBEsol": -0.11}, {"member": "benzaldehyde", "note": "1s of O in benzaldehyde, bonded to C, and to 2 Ru of the surface; counted from free benzaldehyde's O bonded to C; its sort is unchecked against measurements", "r²SCAN": -1.85, "RPBE": -1.89, "PBEsol": -1.58}], "agreement": {"margin": 0.1, "all methods": {"on_each_member's_sign": {"agree": 4, "disagree": 0}, "on_each_pair's_order": {"agree": 6, "disagree": 0}}, "RPBE against r²SCAN": {"on_each_member's_sign": {"agree": 4, "disagree": 0}, "on_each_pair's_order": {"agree": 6, "disagree": 0}, "mean_difference": -0.115, "mean_absolute_difference_as_percent_of_the_mean_size": 13.6, "mean_absolute_difference_in_changes_between_members_as_percent_of_their_mean_size": 6.0}, "PBEsol against r²SCAN": {"on_each_member's_sign": {"agree": 4, "disagree": 0}, "on_each_pair's_order": {"agree": 6, "disagree": 0}, "mean_difference": 0.133, "mean_absolute_difference_as_percent_of_the_mean_size": 15.6, "mean_absolute_difference_in_changes_between_members_as_percent_of_their_mean_size": 8.6}}}, {"quantity": "shift from the substrate's own line, of a surface atom that the species has changed, in eV", "methods_and_checks": ["Plane-wave PAW DFT in VASP 6.6.1, as the difference of total energies with and without a core hole, corrected on a surface for the hole's periodic images. Each functional takes the same structure, which r²SCAN+rVV10 in our DFT code relaxed, mostly from a learned potential's proposal. Each element's binding energies are tied to one measured line, so the functionals' agreement on their size shows little, and it's their changes between members that test them. The runs have a frozen core, and on our test molecules r²SCAN's 2p shifts of Al, Si, P and S were on average 6 to 7% larger than all-electron PySCF's, by up to 0.6 eV, and some metals' were off by as large a share or more. A small shift whose initial- and final-state parts nearly cancel can be off by a larger one. A member with unlike atoms of an element gives the sort that its note names. Unless the quantity names an element, that atom can be of another element from one member to the next, as the one that binds comes first. Outside metals each face has its own zero, its vacuum level, so a change of binding energy between faces includes that of their potentials, and spectra wouldn't show it as it stands. Members can differ in their site and coverage, and their own records have the known errors."], "members": [{"member": "C6H6", "note": "3d5/2 of surface Ru bonded to 9 Ru, and to C of the species; its sort is unchecked against measurements", "r²SCAN": -0.27, "RPBE": -0.24, "PBEsol": -0.23}, {"member": "aniline", "note": "3d5/2 of surface Ru bonded to 9 Ru, and to C of the species; its sort is unchecked against measurements", "r²SCAN": -0.27, "RPBE": -0.24, "PBEsol": -0.23}, {"member": "PhSH", "note": "3d5/2 of surface Ru bonded to 9 Ru, and to C of the species; its sort is unchecked against measurements", "r²SCAN": -0.28, "RPBE": -0.25, "PBEsol": -0.23}, {"member": "benzaldehyde", "note": "3d5/2 of surface Ru bonded to 9 Ru, and to 2 C of the species; its sort is unchecked against measurements", "r²SCAN": -0.32, "RPBE": -0.29, "PBEsol": -0.27}], "agreement": {"margin": 0.1, "all methods": {"on_each_member's_sign": {"agree": 4, "disagree": 0}, "on_each_pair's_order": {"agree": 0, "disagree": 0, "too_close_to_tell": 6}}, "RPBE against r²SCAN": {"on_each_member's_sign": {"agree": 4, "disagree": 0}, "on_each_pair's_order": {"agree": 0, "disagree": 0, "too_close_to_tell": 6}, "mean_difference": 0.03, "mean_absolute_difference_as_percent_of_the_mean_size": 10.5, "mean_absolute_difference_in_changes_between_members_as_percent_of_their_mean_size": null}, "PBEsol against r²SCAN": {"on_each_member's_sign": {"agree": 4, "disagree": 0}, "on_each_pair's_order": {"agree": 0, "disagree": 0, "too_close_to_tell": 6}, "mean_difference": 0.045, "mean_absolute_difference_as_percent_of_the_mean_size": 15.8, "mean_absolute_difference_in_changes_between_members_as_percent_of_their_mean_size": null}}}]}